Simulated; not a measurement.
{"material": "amorphous Zn₅₃Sn₄₇ oxide", "family": "amorphous oxide semiconductors", "design": {"base": "Sn", "second": "Zn", "second_percent": 53, "third": null, "third_percent": 0, "fourth": null, "fourth_percent": 0}, "nominal_atomic_percent": {"O": 59.51, "Sn": 19.03, "Zn": 21.46}, "method": "One cell of this glass, which learned potentials quenched from the melt and DFT then relaxed. One cell's values scatter about the glass's. Springs kept the hot anions from pairing. So fast a quench leaves more disorder than a real glass has, and the composition may really crystallise or unmix. VASP then calculated the cells in r²SCAN+rVV10 at one k-point, without spin. A cell counts as relaxed if no force is over 0.15 eV/Å. A learned potential proposes how the ions follow a strain or a field, and directions in which it slides are pinned. That can leave one cell's modulus a fifth too high. The moduli are Voigt's averages, an upper bound. Neighbours are counted within 1.32 times the cation's usual distance to its three nearest anions, and their means are over the cations. The mean bond length averages each kind of bond's median. The formation energy is from the elements' crystals and molecules, whose runs had their own cutoff and k-meshes, with no correction. The electrons' responses are plain r²SCAN's. The spectrum is of independent electrons on a finer mesh, with the empty bands raised by HSE06's shift. Tauc's line is fitted where α is 30,000 to 200,000 per cm, and no gap is given where it ends well below the cells' lowest transitions. The index is at 633 nm, from ε∞ in a finite field, with that spectrum's dispersion.", "check_against_measurements": {"summary": "Against measurements on dense films and bulk glasses of oxides and oxynitrides, this method's mean error, and its root-mean-square error in a change, were: density 1% low and 5% (45 cases); Young's modulus 18% low and 21% (29 cases); index 1% high and 3% (34 cases); dielectric constant κ 3% low and 37% (76 cases); Tauc gap 13% low and 23% (31 cases, and 1 with no value). Over amorphous materials of all sorts, they were 1% high and 2% for 50 bond lengths, and 1% high and 13% for 53 coordination numbers. No formation energy or thermal conductivity was compared.", "properties": {"density": {"bar": "met", "least_change_taken_as_resolved": "12%"}, "Young's modulus": {"bar": "missed, with an error in a change of 21% (23% among films), against a bar of 11% and 64% for predicting no change", "least_change_taken_as_resolved": "26%"}, "refractive index": {"bar": "missed, with an error in a change of 4.1% among films, against a bar of 3.5% and 19% for predicting no change", "least_change_taken_as_resolved": "7%"}, "dielectric constant κ": {"bar": "missed, with an error in a change of 37% (45% among films), against a bar of 15% and 90% for predicting no change", "least_change_taken_as_resolved": "57%"}, "mean bond length": {"bar": "missed, with an error in a change of 2.7% among films, against a bar of 2% and 22% for predicting no change", "least_change_taken_as_resolved": "4%"}, "mean coordination number": {"bar": "missed, with an error in a change of 13% (15% among films), against a bar of 10% and 69% for predicting no change", "least_change_taken_as_resolved": "17%"}}}, "atoms_in_the_cell": {"O": 60, "Sn": 19, "Zn": 22}, "density_g_per_cm3": 6.3, "youngs_modulus_gpa": 115.687, "mean_coordination": 5.122, "mean_bond_length_angstrom": 2.042, "formation_energy_ev_per_atom": -1.667, "bulk_modulus_gpa": 104.155, "shear_modulus_gpa": 43.992, "failures": [], "structure_from_the_learned_potential": {"cubic_cell_side_angstrom": 10.721, "positions_angstrom": {"O": [[4.5, 10.24, 10.445], [1.412, 3.04, 10.088], [9.777, 6.523, 3.844], [6.917, 0.474, 4.612], [9.565, 10.668, 6.924], [4.304, 8.648, 7.793], [6.667, 9.828, 6.923], [1.224, 1.035, 7.343], [6.594, 4.058, 1.137], [1.549, 9.098, 7.452], [9.769, 0.681, 9.621], [3.108, 3.388, 4.736], [8.28, 3.31, 9.586], [3.849, 6.358, 9.214], [1.682, 5.391, 0.59], [4.06, 6.493, 3.346], [10.334, 8.606, 9.515], [8.3, 2.205, 6.333], [6.355, 6.938, 7.288], [1.517, 6.287, 8.207], [2.903, 3.316, 7.564], [3.903, 0.732, 7.616], [4.071, 5.674, 6.213], [7.484, 6.257, 2.402], [4.09, 4.094, 1.772], [1.89, 6.936, 4.99], [3.324, 1.595, 1.376], [10.465, 3.318, 7.696], [3.396, 0.842, 4.859], [5.508, 1.931, 3.205], [4.46, 2.609, 9.953], [1.883, 0.279, 9.722], [5.089, 6.76, 0.746], [8.194, 9.247, 1.104], [1.385, 9.508, 4.563], [9.798, 5.459, 9.356], [0.794, 10.171, 1.469], [6.641, 0.991, 0.956], [7.585, 6.441, 10.23], [5.751, 2.977, 6.327], [1.718, 7.483, 2.199], [6.158, 4.701, 4.269], [4.301, 9.05, 4.907], [7.289, 7.932, 4.767], [1.035, 2.234, 2.236], [3.551, 9.748, 2.462], [9.35, 0.897, 2.372], [2.404, 8.419, 10.528], [9.412, 9.324, 4.006], [9.774, 7.792, 6.699], [8.446, 3.316, 3.743], [9.826, 7.302, 1.287], [1.526, 4.689, 3.122], [0.237, 1.612, 4.559], [9.84, 4.391, 1.494], [6.471, 8.732, 9.631], [6.591, 1.004, 8.892], [8.016, 5.082, 6.235], [5.995, 4.726, 8.489], [6.221, 9.576, 2.665]], "Sn": [[5.33, 10.244, 8.422], [10.309, 1.85, 6.366], [2.19, 3.505, 1.315], [6.22, 9.741, 0.669], [2.772, 1.896, 8.895], [6.928, 2.552, 4.748], [0.275, 5.964, 2.261], [8.387, 7.979, 2.928], [2.918, 5.288, 4.543], [5.818, 6.681, 9.356], [2.666, 7.917, 8.593], [2.702, 10.452, 0.759], [5.959, 5.031, 6.434], [0.225, 10.26, 8.437], [4.923, 10.695, 3.834], [5.214, 2.429, 1.165], [8.348, 4.769, 0.239], [5.589, 5.522, 2.327], [2.802, 8.285, 3.73]], "Zn": [[7.561, 0.529, 2.699], [0.588, 8.409, 0.658], [8.822, 4.349, 7.85], [8.095, 9.735, 5.465], [8.264, 5.196, 4.083], [9.772, 0.195, 0.706], [3.91, 2.332, 6.162], [6.197, 2.871, 8.971], [0.142, 7.984, 5.154], [3.194, 5.101, 7.88], [8.12, 7.071, 6.331], [0.108, 10.584, 3.413], [10.373, 6.98, 8.255], [5.594, 8.301, 6.087], [2.436, 10.402, 6.171], [9.983, 2.693, 2.822], [8.664, 8.02, 10.359], [0.929, 4.912, 9.537], [3.147, 6.763, 0.776], [7.854, 0.698, 7.558], [2.068, 2.017, 3.903], [10.171, 2.543, 9.494]]}}, "structure_relaxed_by_dft": {"cubic_cell_side_angstrom": 10.705, "positions_angstrom": {"O": [[4.489, 10.216, 10.426], [1.403, 3.032, 10.077], [9.765, 6.521, 3.848], [6.907, 0.466, 4.593], [9.54, 10.642, 6.889], [4.299, 8.632, 7.786], [6.637, 9.839, 6.904], [1.217, 1.027, 7.318], [6.585, 4.055, 1.137], [1.547, 9.074, 7.428], [9.744, 0.667, 9.585], [3.115, 3.386, 4.731], [8.264, 3.299, 9.581], [3.843, 6.345, 9.22], [1.683, 5.391, 0.59], [4.053, 6.489, 3.348], [10.32, 8.589, 9.496], [8.282, 2.209, 6.32], [6.351, 6.932, 7.285], [1.517, 6.267, 8.188], [2.887, 3.309, 7.552], [3.894, 0.732, 7.609], [4.071, 5.679, 6.209], [7.473, 6.251, 2.396], [4.088, 4.099, 1.771], [1.879, 6.929, 4.993], [3.323, 1.591, 1.366], [10.452, 3.315, 7.68], [3.402, 0.839, 4.85], [5.48, 1.939, 3.209], [4.454, 2.618, 9.94], [1.876, 0.273, 9.699], [5.097, 6.779, 0.757], [8.19, 9.25, 1.096], [1.387, 9.504, 4.55], [9.783, 5.444, 9.345], [0.787, 10.152, 1.46], [6.607, 0.968, 0.981], [7.576, 6.428, 10.211], [5.748, 2.972, 6.327], [1.708, 7.477, 2.199], [6.146, 4.701, 4.267], [4.295, 9.033, 4.899], [7.284, 7.924, 4.765], [1.044, 2.227, 2.233], [3.552, 9.73, 2.451], [9.343, 0.916, 2.337], [2.398, 8.408, 10.51], [9.405, 9.317, 3.986], [9.758, 7.808, 6.696], [8.426, 3.314, 3.729], [9.798, 7.285, 1.283], [1.52, 4.686, 3.129], [0.235, 1.619, 4.546], [9.835, 4.386, 1.5], [6.471, 8.712, 9.613], [6.59, 0.992, 8.908], [8.009, 5.076, 6.227], [5.982, 4.719, 8.479], [6.212, 9.522, 2.664]], "Sn": [[5.318, 10.234, 8.418], [10.289, 1.847, 6.352], [2.188, 3.509, 1.316], [6.201, 9.707, 0.671], [2.768, 1.897, 8.891], [6.91, 2.547, 4.733], [0.274, 5.961, 2.264], [8.366, 7.972, 2.925], [2.911, 5.284, 4.546], [5.811, 6.668, 9.345], [2.661, 7.901, 8.579], [2.69, 10.437, 0.756], [5.953, 5.025, 6.426], [0.221, 10.236, 8.407], [4.921, 10.672, 3.821], [5.208, 2.429, 1.169], [8.341, 4.765, 0.247], [5.58, 5.521, 2.329], [2.798, 8.272, 3.726]], "Zn": [[7.58, 0.503, 2.695], [0.577, 8.387, 0.65], [8.802, 4.331, 7.838], [8.106, 9.723, 5.473], [8.263, 5.193, 4.09], [9.737, 0.148, 0.684], [3.912, 2.317, 6.159], [6.197, 2.864, 8.961], [0.132, 7.989, 5.139], [3.2, 5.086, 7.88], [8.108, 7.069, 6.339], [0.112, 10.585, 3.389], [10.357, 6.956, 8.234], [5.58, 8.291, 6.086], [2.425, 10.387, 6.154], [9.973, 2.698, 2.813], [8.64, 8.018, 10.325], [0.932, 4.9, 9.521], [3.149, 6.758, 0.772], [7.838, 0.705, 7.55], [2.075, 2.01, 3.899], [10.149, 2.532, 9.491]]}}, "run_times": ["melt and quench on the learned potential PET-MAD-S 1.6 (with VASP's single points, to correct its pressure), 6 runs (99 to 101 atoms): 2,330 to 6,195 s each on 16 vCPUs (AMD EPYC, Intel Xeon).", "r²SCAN+rVV10 relaxation in VASP, 6 runs (99 to 101 atoms): 693 to 2,599 s each on 16 vCPUs (AMD EPYC, Intel Xeon).", "r²SCAN response to a field in VASP, 4 runs (99 to 101 atoms): 2,096 to 3,708 s each on 16 vCPUs (AMD EPYC).", "r²SCAN+rVV10 force constants in VASP, 4 runs (99 to 101 atoms): 1,531 to 8,090 s each on 16 vCPUs (AMD EPYC, Intel Xeon).", "r²SCAN+rVV10 elastic constants in VASP, 6 runs (99 to 101 atoms): 2,512 to 7,165 s each on 16 vCPUs (AMD EPYC, Intel Xeon).", "HSE06 levels in VASP, 4 runs (99 to 101 atoms): 207 to 455 s each on 16 vCPUs (AMD EPYC, Intel Xeon).", "r²SCAN optical spectrum in VASP, 4 runs (99 to 101 atoms): 1,456 to 2,614 s each on 16 vCPUs (AMD EPYC, Intel Xeon)."]}